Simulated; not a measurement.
{"formula": "NiRh5Pt6", "space_group": "Immm", "property": "magnetocrystalline anisotropy and orbital moments", "method": {"name": "r²SCAN with spin–orbit coupling, in the projected form, by second variation, summed by tetrahedra, without the spins' canting", "program": "dft", "known_error": "On 20 ferromagnetic metals in our tests, given their measured structures and orders, it had the measured easy direction for 16 and the anisotropy constant within a factor of two for 10, but another order can reverse its sign. r²SCAN has no unique form for spins that can tilt. On 60 random magnets with small cells, in the DFT code but with smearing, older PAW data and coarser k-meshes, the spin–orbit part in its multicollinear form, which we trust less, differed from the projected form's by a median of 21%, and had the other sign for 6."}, "notes": ["The anisotropy field is 2K/M, the magnetic hardness is √(K/μ₀M²), and the bound on the energy product is for a coercivity as large as that field.", "With so heavy an element, second variation can be a third off a self-consistent result.", "The anisotropy is for 0 K, and includes the dipolar energy. We haven't tested the orbital moments against measurements.", "An element's sites are numbered as they come in the structure.", "The remaining notes are on the crystal's structure and ground state.", "The magnetic orders were compared without spin–orbit coupling, which is strong on Rh, and can change which is lowest.", "r²SCAN can give a metal moments that are too large, or that the real one lacks, and can choose the wrong order."], "structure": {"cell": {"a": 3.856, "b": 7.732, "c": 11.562}, "sites": [["Ni", "2a", 0, 0, 0], ["Rh", "2d", 0.5, 0, 0.5], ["Rh", "4i", 0, 0, 0.335], ["Rh", "4j", 0.5, 0, 0.1665], ["Pt", "4h", 0, 0.2565, 0.5], ["Pt", "8l", 0, 0.2469, 0.1655]], "relaxed_in": "r²SCAN", "starting_structure": "a calculated one from the Alexandria database"}, "values": {"anisotropy_constant_MJ_per_m3": 2.8, "anisotropy_energy_meV_per_magnetic_atom": 0.5, "easy_axis": "b", "hard_axis": "c", "direction_is_clear_of_the_k_point_error": true, "anisotropy_field_T": 17, "magnetic_hardness_parameter": 4.43, "bound_on_the_energy_product_kJ_per_m3": 36, "spin_magnetisation_T": 0.42, "orbital_moments_μB": {"spins along b": {"Ni": 0.042, "Rh1": 0.048, "Rh2": 0.064, "Rh3": 0.071, "Pt1": 0.061, "Pt2": 0.052}, "spins along a": {"Ni": 0.022, "Rh1": 0.053, "Rh2": 0.055, "Rh3": 0.064, "Pt1": 0.047, "Pt2": 0.057}}}, "ground_state": {"method": "r²SCAN", "program": "dft", "energy_above_hull_meV_per_atom": 15, "magnetic_order": "ferromagnetic"}, "notes_on_the_results": {"notes": ["Spin–orbit coupling is added to the collinear state by second variation. In r²SCAN the spin moments within atomic spheres are Ni 1.10, Rh1 0.77, Rh2 0.57, Rh3 0.72, Pt1 0.37, Pt2 0.32 μB. The magnetic atoms are taken to be those of Ni, Rh1, Rh2 and Rh3.", "The easiest direction is b. Spins along a cost 0.50 meV per magnetic atom more, and along c, the hardest, 0.75. The barrier between the first two is K = 2.80 MJ/m³, to within about 0.18 from the k-points and how they are summed.", "In meV per magnetic atom, the energy along a less that along b is made of +0.51 from spin–orbit coupling in second variation with smearing, +0.00 from removing the smearing and +0.00 from the dipolar fields between the atoms (without a sample's shape). Half the change in each element's spin–orbit energy is Ni +0.06, Rh −0.32, Pt +0.57. That splits what two elements cause together equally between them, and would add up to the first part if second order were exact. Here the shares add up to +0.32, which is far from it, so they are at best a rough guide to which element causes the anisotropy.", "Orbital moments are means over a site's atoms, projected on orthogonalised (Löwdin) atomic orbitals, in second variation, and positive where parallel to the atom's spin.", "The dipolar part is summed over the spin density of the run without spin–orbit coupling. It leaves out each atom's field on itself, taking an atom to be all the points that lie nearest to it.", "In its projected form, r²SCAN sees the spin density only along the direction that is being tested, so a tilt of the spins away from that direction has no exchange field. Symmetry lets the spins cant when they lie along some of these directions. The projected form leaves out the energy of that canting, which can exceed the whole anisotropy, and reverse its sign.", "The finest k-mesh has 10,125 points. The directions' energies are summed on it by tetrahedra, which have no smearing but converge more slowly with the k-mesh. The density, the spin and orbital moments and the elements' shares have a Gaussian smearing of 0.1 eV. The PAW data and the cutoff, of 627 eV, are the defaults of the DFT code."]}, "run_times": {"this_property": ["r²SCAN single point (12 atoms, 375 k-points, spin-polarised): 44 s on 8 vCPUs (Intel Xeon).", "NumPy and SciPy, dipolar sum over the spin density: 4 s on 8 vCPUs (Intel Xeon).", "r²SCAN single point with force-theorem magnetic anisotropy, continued from the converged state, 2 runs (12 atoms, 375 k-points, spin-polarised): 7.2 min (3,000-point k-mesh for the non-self-consistent bands) and 15 min (10,125-point k-mesh for the non-self-consistent bands) on 8 vCPUs (Intel Xeon).", "Together these used 3.1 vCPU-hours."]}}